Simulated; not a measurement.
{"formula": "TlCu2PdBr8", "space_group": "P2/m", "property": "band gap", "method": {"name": "HSE06, without phonons or spin–orbit coupling", "program": "dft", "known_error": "In our tests HSE06 left no gap in two magnets that are measured to have one of about 1 eV or more."}, "notes": ["The calculation keeps the crystal's symmetry, so it could miss a gap that needs orbitals or charges to order, or atoms to pair.", "The remaining notes are on the crystal's structure and ground state.", "r²SCAN binds monovalent Cu in halides too weakly against divalent Cu and the metal, by 0.3 to 0.5 eV for each Cu atom in our tests against measurement. So it makes the real CuCl, CuBr and CuI unstable, and halides with less Cu too stable.", "Without a U, r²SCAN+rVV10 can turn an insulating oxide or halide with moments into a metal.", "r²SCAN+rVV10 can give a metal moments that are too large, or that the real one lacks, and can choose the wrong order."], "caution": "The crystal's structure or ground state is in some doubt; see the notes after the results.", "structure": {"cell": {"a": 6.231, "b": 7.434, "c": 6.939, "beta": 91.52}, "sites": [["Tl", "1a", 0, 0, 0], ["Cu", "2l", 0.5, 0.2608, 0.5], ["Pd", "1b", 0, 0.5, 0], ["Br", "2m", 0.2945, 0, 0.3492], ["Br", "2n", 0.2798, 0.5, 0.357], ["Br", "4o", 0.2358, 0.2761, 0.8475]], "relaxed_in": "r²SCAN+rVV10", "starting_structure": "a calculated one from the Alexandria database"}, "values": {"band_gap_eV": 0.0, "sizes_of_the_largest_moments_within_atomic_spheres_μB": {"Cu": 0.33, "Br": 0.13}}, "ground_state": {"method": "r²SCAN+rVV10", "program": "dft", "energy_above_hull_meV_per_atom": 84, "band_gap_eV": 0.0, "band_gap_with_spin_orbit_eV": 0.0, "magnetic_order": "antiferromagnetic"}, "notes_on_the_results": {"notes": ["The bands touch, cross or nearly do, so any gap is under 0.05 eV.", "The band edges aren't followed once the gap has closed, so how far the bands overlap or have crossed is unknown.", "The remaining notes are on the crystal's structure and ground state.", "The crystal's strongest bonds, judged by their lengths, formed layers before its relaxation, and now form a three-dimensional network."]}, "run_times": {"this_property": ["HSE06 single point with band energies (24 atoms, 30 k-points, bands at 14 k-points, spin-polarised): 3.1 min on 32 vCPUs (Intel Xeon).", "PBEsol+U single point (24 atoms, 4 k-points, spin-polarised): 27 s on 4 vCPUs (Intel Xeon).", "HSE06 single point (24 atoms, 30 k-points, spin-polarised): 2.0 min on 32 vCPUs (Intel Xeon).", "Together these used 2.7 vCPU-hours."]}}